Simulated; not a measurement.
{"formula": "Eu5Ru2O12", "space_group": "C2/m", "property": "Bader charges", "method": {"name": "r²SCAN, with Bader's analysis of the density", "program": "our DFT code", "known_error": "In our tests on over 100 crystals, our DFT code's and VASP's mean charges of an element differed by 0.01 e in the median, and by about 0.3 e at most, in perchlorates, where our DFT code's match a calculation with all the electrons."}, "notes": ["Sites are numbered by element in the order of the structure's list, and are given only where an element's atoms differ by 0.05 e or more.", "A Bader charge is not an oxidation state: in a salt it's usually smaller, and in an alloy it also counts how the atoms share the space.", "Our own script averages the atoms' charges, and gives any maximum of the density on a bond between two like atoms of a non-metal or metalloid to those atoms.", "The remaining notes are on the crystal's structure and ground state.", "r²SCAN puts Eu's filled 4f levels too high, which narrows the gap of a compound of divalent Eu or closes it, and its volume can be 5% too small. It also binds trivalent Eu too weakly, by about 0.6 eV for each Eu atom beyond its usual error, in our test against measurement.", "Beside the open 4f shell of trivalent Ce, Eu or Yb, the gap in r²SCAN usually opens at the 4f levels, and was 4 to 8 times too narrow in our tests on five oxides.", "r²SCAN can choose the wrong magnetic order, or give one to a crystal that really has none."], "caution": "The crystal's structure or ground state is in some doubt; see the notes after the results.", "structure": {"cell": {"a": 12.561, "b": 5.849, "c": 7.495, "beta": 107.53}, "sites": [["Eu", "2a", 0, 0, 0], ["Eu", "4i", 0.3061, 0, 0.1427], ["Eu", "4i", 0.3112, 0, 0.6693], ["Ru", "4h", 0, 0.2357, 0.5], ["O", "4i", 0.0006, 0, 0.6878], ["O", "4i", 0.4993, 0, 0.3248], ["O", "8j", 0.1542, 0.2503, 0.0761], ["O", "8j", 0.1605, 0.2573, 0.5797]], "relaxed_in": "r²SCAN", "starting_structure": "a calculated one from the Open Quantum Materials Database"}, "values": {"mean_charges_e": {"Eu": 2.09, "Ru": 1.97, "O": -1.2}, "charges_of_unlike_sites_e": {"O1": -1.05, "O2": -1.13, "O3": -1.34, "O4": -1.16}, "mean_basin_volumes_Å3": {"Eu": 15.4, "Ru": 10.1, "O": 13.8}}, "ground_state": {"method": "r²SCAN", "program": "our DFT code", "energy_above_hull_meV_per_atom": 0, "magnetic_order": "antiferromagnetic"}, "notes_on_the_results": {"notes": ["The remaining notes are on the crystal's structure and ground state.", "Its Eu has a moment of about 6 μB, which marks it as trivalent, or nearly so. The real trivalent ion has no moment in its ground state, since its orbital moment, which is left out here, cancels its spin. r²SCAN also puts its one empty majority-spin 4f level at or just above the Fermi level, which closes any real gap or makes it far too narrow.", "In its magnetic order, a distortion strains the crystal by up to 0.7% and shifts atoms by up to 0.03 Å, which is averaged out in the structure that is given.", "The ground state leaves out spin–orbit coupling, which is strong on Ru, and can change or remove the moments, and with them the order and any gap."]}, "run_times": {"this_property": ["Our DFT code, r²SCAN single point with Bader charges (38 atoms, 120 k-points, spin-polarised): 6.8 min on 16 vCPUs (AMD EPYC)."]}}